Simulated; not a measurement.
{"formula": "La2WO6", "space_group": "P2_1/c", "property": "elastic stiffness", "method": {"name": "r²SCAN, from the stresses under strains of about 1% with the atoms relaxed, at 0 K", "program": "dft", "known_error": "In our tests of r²SCAN on semiconductors and insulators without moments, the bulk modulus was typically 6% from the measured one (167 crystals), and the shear modulus 4%, mostly too high (57)."}, "notes": ["The constants are the independent ones, in Voigt's notation, with x along a and y in the plane of a and b.", "The first three moduli are a polycrystal's, as Hill's means of Reuss's and Voigt's bounds, and they give the sound speeds and the Debye temperature. The hydrostatic bulk modulus is a single crystal's, in the limit of zero pressure. The minimum conductivity is Cahill's estimate of what vibrations alone would carry in the same solid fully disordered, at high temperature, and isn't the crystal's.", "An elastically stable crystal can still have unstable vibrations.", "The values leave out spin–orbit coupling.", "The remaining notes are on the crystal's structure and ground state.", "In a wide-gap oxide of Ti, V, Nb, Ta, Mo or W, the gap in r²SCAN is typically 0 to 15% below the measured edge of absorption, by our tests."], "caution": "Some of these results are doubtful; see the notes after them.", "values": {"bulk_modulus_GPa": 67.5, "shear_modulus_GPa": 34.9, "young_modulus_GPa": 89.3, "poisson_ratio": 0.28, "elastically_stable": true, "elastic_constants_GPa": {"C11": 131, "C12": 74.9, "C13": 29.8, "C22": 163, "C23": 70.8, "C33": 69.1, "C44": 50.6, "C55": 33.5, "C66": 45.6, "C15": -5.6, "C25": -3.8, "C35": -0.8, "C46": 4.3}, "density_g_per_cm3": 6.74, "hydrostatic_bulk_modulus_GPa": 55.6, "bulk_modulus_bounds_GPa": [55.6, 79.4], "shear_modulus_bounds_GPa": [31.3, 38.5], "universal_anisotropy_index": 1.6, "bulk_over_shear_modulus": 1.93, "young_moduli_along_x_y_z_GPa": [96.4, 74.2, 38.3], "linear_compressibilities_along_x_y_z_per_TPa": [6.04, -3.19, 15.1], "longitudinal_sound_speed_km_per_s": 4.11, "transverse_sound_speed_km_per_s": 2.27, "mean_sound_speed_km_per_s": 2.53, "debye_temperature_K": 304, "minimum_lattice_thermal_conductivity_W_per_m_K": 0.78}, "structure": {"cell": {"a": 5.6, "b": 6.224, "c": 9.266, "beta": 121.77}, "sites": [["La", "4e", 0.2873, 0.0818, 0.7529], ["W", "2a", 0, 0, 0], ["O", "4e", 0.084, 0.0656, 0.2234], ["O", "4e", 0.216, 0.7386, 0.0808], ["O", "4e", 0.3331, 0.1518, 0.0477]], "relaxed_in": "r²SCAN", "starting_structure": "a calculated one from the Alexandria database"}, "ground_state": {"method": "r²SCAN", "program": "dft", "energy_above_hull_meV_per_atom": 61, "magnetic_order": "none"}, "notes_on_the_results": {"notes": ["The crystal is so anisotropic that its polycrystal's bulk modulus, and what follows from that, is only a rough guide.", "The remaining notes are on the crystal's structure and ground state.", "The crystal lies 61 meV per atom above another structure of this formula, one from the Materials Project in space group P2_12_12_1."]}, "run_times": {"this_property": ["r²SCAN relaxation in a fixed cell for the elastic constants, 9 runs (18 atoms, 72 k-points): from 10 s (3 steps) to 27 s (6 steps) on 16 vCPUs (AMD EPYC), summing to 2.8 min."]}}